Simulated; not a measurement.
{"formula": "Ba5Nb2O10", "space_group": "Cmc2_1", "property": "piezoelectric response", "method": {"name": "r²SCAN, from the Berry phases and stresses of strained cells, the Born charges and the vibrations at Γ, at 0 K", "program": "dft", "known_error": "In our tests of r²SCAN on three crystals like wurtzite, d₃₃ was 2 to 20% from the measured one, and a soft crystal's coefficients, or those whose electrons' and atoms' parts largely cancel, can be much further off."}, "notes": ["The remaining notes are on the crystal's structure and ground state.", "In a wide-gap oxide of Ti, V, Nb, Ta, Mo or W, the gap in r²SCAN is typically 0 to 15% below the measured edge of absorption, by our tests."], "caution": "Some of these results are doubtful; see the notes after them.", "structure": {"cell": {"a": 6.045, "b": 10.602, "c": 18.196}, "sites": [["Ba", "4a", 0, -0.0048, 0], ["Ba", "4a", 0, 0.0039, 0.2698], ["Ba", "4a", 0, 0.3111, 0.6572], ["Ba", "4a", 0, 0.3244, 0.8837], ["Ba", "4a", 0, 0.3476, 0.1123], ["Nb", "4a", 0, 0.3408, 0.4664], ["Nb", "4a", 0, 0.3357, 0.3053], ["O", "4a", 0, 0.071, 0.6358], ["O", "4a", 0, 0.1931, 0.397], ["O", "4a", 0, 0.477, 0.2432], ["O", "4a", 0, 0.5127, 0.503], ["O", "8b", 0.2218, 0.4071, 0.3807], ["O", "8b", 0.2289, 0.2373, 0.2602], ["O", "8b", 0.2398, 0.2848, 0.5247]], "relaxed_in": "r²SCAN", "starting_structure": "a calculated one from the Materials Project"}, "values": {"largest_longitudinal_e_C_per_m2": null, "largest_longitudinal_d_pC_per_N": null, "largest_shear_d_pC_per_N": null, "size_of_hydrostatic_d_pC_per_N": null, "largest_longitudinal_g_mV_m_per_N": null, "largest_thickness_coupling_k2_percent": null, "largest_shear_thickness_coupling_k2_percent": null, "largest_clamped_film_e31f_C_per_m2": null, "largest_harvesting_figure_GPa": null, "e_C_per_m2": null, "d_pC_per_N": null}, "ground_state": {"method": "r²SCAN", "program": "dft", "energy_above_hull_meV_per_atom": 17, "magnetic_order": "none"}, "notes_on_the_results": {"notes": ["No reliable coefficients were found. A vibration at Γ is imaginary, at 77i cm⁻¹, so in r²SCAN the crystal would distort, unless zero-point motion or heat holds it. The response to a strain is given only at a minimum. That vibration's kinetic energy is 61% O and 38% Ba. Moving the atoms along the vibration at 77i cm⁻¹ would lower the space group to P2_1."]}, "run_times": {"this_property": ["r²SCAN DFPT Γ-point phonons, permittivity and Born charges with their ground state (34 atoms, 24 k-points, further k-points of its own for the field's response): 42 min on 4 vCPUs (AMD EPYC 7R13)."]}}